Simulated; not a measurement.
{"formula": "ZrWMoO8", "space_group": "P3m1", "property": "effective masses", "method": {"name": "r²SCAN+rVV10 without spin–orbit coupling or phonons, as the bare bands' conductivity masses, averaged over each edge's carriers at 300 K", "program": "The DFT code and BoltzTraP2 26.3.1", "known_error": "We have no test on bands as narrow as its holes', whose masses depend strongly on the functional, and whose real carriers often hop as small polarons, while in our tests the electrons' masses of 12 semiconductors were 8% off HSE06's."}, "notes": ["A carrier's mass is the harmonic mean over directions.", "The distance to the next band is the least at one k-point, among the states within 0.1 eV of the edge.", "Spin–orbit coupling on its heavy atoms can change the masses markedly.", "Coordinates of k are in the reciprocal axes of the conventional cell.", "The remaining notes are on the crystal's structure and ground state.", "In a wide-gap oxide of Ti, V, Nb, Ta, Mo or W, the gap in r²SCAN+rVV10 is typically 0 to 15% below the measured edge of absorption, by our tests."], "caution": "Some of these results are doubtful; see the notes after them.", "structure": {"cell": {"a": 5.938, "c": 5.476}, "sites": [["Zr", "1a", 0, 0, 0], ["W", "1b", "1/3", "2/3", 0.3131], ["Mo", "1c", "2/3", "1/3", 0.689], ["O", "1b", "1/3", "2/3", 0.6272], ["O", "1c", "2/3", "1/3", 0.3783], ["O", "3d", 0.1671, 0.8329, 0.2132], ["O", "3d", 0.832, 0.168, 0.7893]], "relaxed_in": "r²SCAN+rVV10", "starting_structure": "a calculated one from the Materials Project"}, "values": {"electron_mass_mₑ": 1.0, "electron_masses_by_direction_mₑ": {"in the ab plane": 0.72, "along c": 6.9}, "electron_density_of_states_mass_mₑ": 2.2, "effective_density_of_conduction_states_at_300_K_per_cm3": 8.1e+19, "conduction_bottom_at": "Γ", "distance_to_the_next_conduction_band_eV": 0.0, "hole_mass_mₑ": 4.3, "hole_masses_by_direction_mₑ": {"in the ab plane": 4.0, "along c": 5.0}, "hole_density_of_states_mass_mₑ": 13, "effective_density_of_valence_states_at_300_K_per_cm3": 1.2e+21, "valence_top_at": "near k = (0, 0.25, 0.12)", "distance_to_the_next_valence_band_eV": 0.0}, "ground_state": {"method": "r²SCAN+rVV10", "program": "dft", "energy_above_hull_meV_per_atom": 58, "magnetic_order": "none"}, "notes_on_the_results": {"notes": ["Two bands meet at the conduction bottom.", "With spin–orbit coupling the valence top is at Γ, so the holes' masses may differ from these.", "The remaining notes are on the crystal's structure and ground state.", "The crystal's relaxation moved far from the starting structure.", "Another structure of this formula, one from the Materials Project in space group R3, lies 19 meV per atom below the crystal."]}, "run_times": {"this_property": ["r²SCAN+rVV10 single point with band energies, 2 runs (11 atoms, 80 k-points): 9 s (bands at 1 k-point) and 14 s (bands at 51 k-points) on 4 vCPUs (AMD EPYC).", "r²SCAN+rVV10 single point with band energies, 4 runs (11 atoms, 80 k-points): from 9 s (bands at 108 k-points) to 15 s (bands at 320 k-points) on 16 vCPUs (AMD EPYC), summing to 52 s.", "BoltzTraP2, band interpolation and Boltzmann transport (11 atoms, 7 bands, 402 irreducible k-points): 9 s on 4 vCPUs (AMD EPYC).", "Together these used 16 vCPU-minutes."]}}